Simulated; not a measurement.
{"formula": "Fr8Br4Cl3", "space_group": "C2/m", "property": "electric field gradients and quadrupole couplings", "method": {"name": "r²SCAN+rVV10", "program": "dft", "known_error": "In our tests on 74 crystals, none a known magnet or with a U, 83 quadrupole couplings lay typically 10% from the measured ones, but small ones can be far off, and in four salts with nearly degenerate d orbitals Fe's Mössbauer splittings were mostly 1.6 to 3 times too large."}, "notes": ["The gradients are for atoms at rest. Vzz is the tensor's principal value of largest size. A coupling is the size of eQVzz/h, for the isotope's tabulated quadrupole moment Q (Stone, IAEA, INDC(NDS)-0833, 2021). A site's number counts its element's sites in the structure's order.", "The gradients are those of the magnetic state, whose order, uneven filling of the orbitals or slight distortion can give a site a gradient or an asymmetry that the structure's symmetry forbids. Where it makes a site's atoms differ, the largest is given. An NQR line leaves out the hyperfine field of that order, which would split it.", "The values leave out spin–orbit coupling.", "The remaining notes are on the crystal's structure and ground state.", "Nearly all the compounds of Fr from which the hull is built are copies of like elements' compounds, so a missing competing phase is likelier than usual.", "Without a U, r²SCAN+rVV10 can turn an insulating oxide or halide with moments into a metal.", "r²SCAN+rVV10 can give a metal moments that are too large, or that the real one lacks, and can choose the wrong order."], "caution": "Some of these results are doubtful; see the notes after them.", "values": {"sites": {"Fr1": {"Vzz_1e21_V_per_m2": 8.57, "asymmetry": 0.43}, "Fr2": {"Vzz_1e21_V_per_m2": 1.84, "asymmetry": 0.98}, "Fr3": {"Vzz_1e21_V_per_m2": 9.22, "asymmetry": 0.2}, "Fr4": {"Vzz_1e21_V_per_m2": 7.89, "asymmetry": 0.23}, "Br1": {"Vzz_1e21_V_per_m2": -0.28, "asymmetry": 0.99, "isotope": "79Br", "quadrupole_coupling_size_MHz": 2.12, "highest_NQR_line_MHz": 1.22}, "Br2": {"Vzz_1e21_V_per_m2": -0.14, "asymmetry": 0.85, "isotope": "79Br", "quadrupole_coupling_size_MHz": 1.05, "highest_NQR_line_MHz": 0.587}, "Br3": {"Vzz_1e21_V_per_m2": -0.27, "asymmetry": 0.79, "isotope": "79Br", "quadrupole_coupling_size_MHz": 2.03, "highest_NQR_line_MHz": 1.12}, "Cl1": {"Vzz_1e21_V_per_m2": 0.08, "asymmetry": 0.44, "Vzz_axis": "along c", "isotope": "35Cl", "quadrupole_coupling_size_MHz": 0.159, "highest_NQR_line_MHz": 0.082}, "Cl2": {"Vzz_1e21_V_per_m2": -0.13, "asymmetry": 0.64, "Vzz_axis": "at 38° to its shortest bond (to Fr)", "isotope": "35Cl", "quadrupole_coupling_size_MHz": 0.265, "highest_NQR_line_MHz": 0.141}}}, "structure": {"cell": {"a": 14.499, "b": 14.497, "c": 10.26, "beta": 135.05}, "sites": [["Fr", "4g", 0, 0.2524, 0], ["Fr", "4h", 0, 0.2458, 0.5], ["Fr", "4i", 0.248, 0, 0.9911], ["Fr", "4i", 0.2481, 0, 0.5044], ["Br", "2a", 0, 0, 0], ["Br", "2d", 0, 0.5, 0.5], ["Br", "4e", 0.25, 0.25, 0], ["Cl", "2c", 0, 0, 0.5], ["Cl", "4f", 0.25, 0.25, 0.5]], "relaxed_in": "r²SCAN+rVV10", "starting_structure": "a guess, made by putting other elements into another crystal's structure, with its cell estimated from like compounds, by learned potentials and a fit to DFT's volumes"}, "ground_state": {"method": "r²SCAN+rVV10", "program": "dft", "energy_above_hull_meV_per_atom": 67, "magnetic_order": "ferromagnetic", "kind_of_order_is_decided_in_this_method": false}, "notes_on_the_results": {"notes": ["By Löwdin's projections, Cl1's p orbital along the axis of Vzz holds 1.94 electrons, and the two across it 1.94 each on average; Cl2's p orbital along the axis of Vzz holds 1.94 electrons, and the two across it 1.94 each on average. These counts move charge from anions to cations, so they compare only between sites with like neighbours, and to about 0.03 electron. In our tests an imbalance of under 0.2 electron followed the gradient poorly.", "At Fr1, Fr2, Fr3, Fr4, Br1, Br2 and Br3, a coarser mesh of k-points may change the gradient by up to a quarter, or by 0.04 × 10²¹ V/m² where it is small.", "We haven't compared a gradient at Fr1, Fr2, Fr3 and Fr4 with measurement, so the known error doesn't cover it.", "Where the asymmetry is near 1, Vzz's sign and axis say little.", "The remaining notes are on the crystal's structure and ground state.", "The magnetic order is undecided, since a rougher run with opposed spins, which are slight within the atomic spheres, ended near or below parallel spins and wasn't followed up."]}, "run_times": {"this_property": ["r²SCAN+rVV10 single point with electric field gradients, 2 runs (15 atoms, spin-polarised): 2.9 min (5×5×5 k-mesh) and 3.4 min (300 k-points) on 16 vCPUs (Intel Xeon).", "r²SCAN+rVV10 single point (15 atoms, 5×5×5 k-mesh, spin-polarised): 3.7 min on 16 vCPUs (Intel Xeon).", "Together these used 2.7 vCPU-hours."]}}